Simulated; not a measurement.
{"formula": "CsNS2O4F2", "space_group": "P2_1/c", "property": "effective masses", "method": {"name": "r²SCAN without spin–orbit coupling or phonons, as the bare bands' conductivity masses, averaged over each edge's carriers at 300 K", "program": "The DFT code and BoltzTraP2 26.3.1", "known_error": "We have no test on bands as narrow as its holes', whose masses depend strongly on the functional, and whose real carriers often hop as small polarons, while in our tests the electrons' masses of 12 semiconductors were 8% off HSE06's."}, "notes": ["A carrier's mass is the harmonic mean over directions.", "The distance to the next band is the least at one k-point, among the states within 0.1 eV of the edge.", "A density-of-states mass gives the effective density of states at 300 K, and can lie under the conductivity mass where a band isn't parabolic.", "Values are capped at 50 mₑ. A heavier mass is only rough, and the interpolation's noise can make it far too light.", "Coordinates of k are in the reciprocal axes of the conventional cell.", "The remaining notes are on the crystal's structure and ground state.", "The gap in r²SCAN is typically 20 to 30% too narrow, by our tests."], "values": {"electron_mass_mₑ": 0.62, "electron_masses_by_direction_mₑ": {"at 2° from the normal to the ab plane": 0.58, "along b": 0.61, "at 2° from a": 0.68}, "electron_density_of_states_mass_mₑ": 0.61, "effective_density_of_conduction_states_at_300_K_per_cm3": 1.2e+19, "conduction_bottom_at": "Γ", "distance_to_the_next_conduction_band_eV": 0.45, "hole_mass_mₑ": 33, "hole_masses_by_direction_mₑ": {"at 4° from c": 24, "along b": 30, "at 4° from the normal to the bc plane": "over 50"}, "hole_density_of_states_mass_mₑ": 18, "effective_density_of_valence_states_at_300_K_per_cm3": 2e+21, "valence_top_at": "near k = (0.5, 0.33, 0)", "distance_to_the_next_valence_band_eV": 0.0}, "structure": {"cell": {"a": 7.913, "b": 8.479, "c": 12.163, "beta": 120.49}, "sites": [["Cs", "4e", 0.2328, 0.2422, 0.0901], ["N", "4e", 0.3888, 0.7092, 0.4466], ["S", "4e", 0.2152, 0.6044, 0.3447], ["S", "4e", 0.3595, 0.6827, 0.041], ["O", "4e", 0.0943, 0.535, 0.3882], ["O", "4e", 0.1773, 0.5986, 0.9849], ["O", "4e", 0.2885, 0.5091, 0.2815], ["O", "4e", 0.4619, 0.1011, 0.3778], ["F", "4e", 0.0734, 0.7275, 0.24], ["F", "4e", 0.3409, 0.693, 0.6335]], "relaxed_in": "r²SCAN", "starting_structure": "a calculated one from the Materials Project"}, "ground_state": {"method": "r²SCAN", "program": "dft", "energy_above_hull_meV_per_atom": 105, "magnetic_order": "none"}, "notes_on_the_results": {"notes": ["Holes, whose edge lies at a point near k = (0.5, 0.33, 0): 23.7 mₑ at 4° from c, 29.8 along b and 66 at 4° from the normal to the bc plane, with a harmonic mean of 33.0. Their density-of-states mass, with all bands and valleys, is 18.4 mₑ. At the edge's own wavevector, the next band lies 0.02 eV lower. Among the states within 0.1 eV of the edge, that vertical distance falls to zero."]}, "run_times": {"this_property": ["r²SCAN single point with band energies, 6 runs (40 atoms, 18 k-points): from 8 s (bands at 1 k-point) to 64 s (bands at 320 k-points) on 16 vCPUs (AMD EPYC), summing to 4.6 min.", "BoltzTraP2, band interpolation and Boltzmann transport (40 atoms, 9 bands, 316 irreducible k-points): 4 s on 4 vCPUs (AMD EPYC).", "Together these used 74 vCPU-minutes."]}}